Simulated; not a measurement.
{"formula": "TlZnGaO4", "space_group": "R3m", "property": "Bader charges", "method": {"name": "r²SCAN, with Bader's analysis of the density", "program": "our DFT code", "known_error": "In our tests on over 100 crystals, our DFT code's and VASP's mean charges of an element differed by 0.01 e in the median, and by about 0.3 e at most, in perchlorates, where our DFT code's match a calculation with all the electrons."}, "notes": ["Sites are numbered by element in the order of the structure's list, and are given only where an element's atoms differ by 0.05 e or more.", "A Bader charge is not an oxidation state: in a salt it's usually smaller, and in an alloy it also counts how the atoms share the space.", "Our own script averages the atoms' charges, and gives any maximum of the density on a bond between two like atoms of a non-metal or metalloid to those atoms.", "The values leave out spin–orbit coupling.", "The remaining notes are on the crystal's structure and ground state.", "The gap of an oxide of Zn, Cd, In or tetravalent Sn in r²SCAN is often half the real one."], "structure": {"cell": {"a": 3.379, "c": 25.946}, "sites": [["Tl", "3a", 0, 0, 0], ["Zn", "3a", 0, 0, 0.2136], ["Ga", "3a", 0, 0, 0.7861], ["O", "3a", 0, 0, 0.1211], ["O", "3a", 0, 0, 0.2897], ["O", "3a", 0, 0, 0.7117], ["O", "3a", 0, 0, 0.8613]], "relaxed_in": "r²SCAN", "starting_structure": "a calculated one, made by putting other elements into a structure from the Materials Project or the Crystallography Open Database and relaxing it with the learned potential PET-OMat"}, "values": {"mean_charges_e": {"Tl": 1.63, "Zn": 1.33, "Ga": 1.96, "O": -1.23}, "charges_of_unlike_sites_e": {"O1": -1.33, "O2": -1.13, "O3": -1.16, "O4": -1.29}, "mean_basin_volumes_Å3": {"Tl": 15.1, "Zn": 10.4, "Ga": 8.2, "O": 13.0}}, "ground_state": {"method": "r²SCAN", "program": "our DFT code", "energy_above_hull_meV_per_atom": 41, "magnetic_order": "none"}, "run_times": {"this_property": ["Our DFT code, r²SCAN single point with Bader charges (7 atoms, 578 k-points): 25 s on 4 vCPUs (Intel Xeon)."]}}